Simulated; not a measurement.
{"what": "Modifying a surface, as before an etch: OH replaced by Br, on hydroxylated monoclinic HfO₂(001), with 7.6 bridging OH per nm²", "coverage": "8 exchanges in the cell, which is 7.6 per nm², or 2 for each (1×1) cell of the unreconstructed face", "series": "The coverage changes, through 1, 2, 4, 6 and 8 in the cell.", "method": "Plane-wave PAW DFT in our DFT code, with a smooth cutoff centred on 570 eV, a Γ-centred 2×2 mesh, a dipole correction, and Gaussian smearing of 0.02 eV, extrapolated to zero. Slabs and gases were relaxed in r²SCAN+rVV10. RPBE, rev-vdW-DF2 and HSE06 are single points on the r²SCAN+rVV10 structures and lattice, and of those only rev-vdW-DF2 has dispersion. The cell keeps the untreated lattice, so a modified layer can be strained. Energies have no zero-point, thermal or spin–orbit terms, and none is a barrier. Each slab's energy had a search for lower electronic states, spin-polarised ones included (a lighter one in HSE06). Each gas is the lowest of a few shapes, in each functional's own lowest spin, which needn't be the measured ground state.", "starting_surface": "Hf₃₂H₁₆O₇₂, over 105.5 Å². The slab was cut from the bulk crystal, with 4 trilayers, of which the lowest is held. Water was split on it, at places that were sought with the learned potential PET-MAD and ranked in r²SCAN+rVV10. Its back has the same ending, which is held too.", "search": "Basin hopping with short anneals, on the learned potentials PET-MAD-XS and PET-MAD-S (1.6), which have no spin, tried 14,239 structures, with the added atoms on the surface, in its bonds and beneath it. From the lowest, 200 more were tried on another learned potential. The lowest structures on like materials and with other added elements were also tried here, first on a learned potential. The surface's own atoms could move, but none was added or lost beyond the exchange, which fixes only the net composition. A structure didn't count if a molecule had come off (but for a hydride that hydrogen bonds hold), if two like added atoms had bonded, if one lay among the held atoms, or if it stood over 6 Å above the starting top. DFT calculated 18 of them and relaxed 5, with PET-MAD-S choosing the optimiser's steps. The lowest in this cell needn't be the real surface's form, nor one that it can reach.", "known_errors": "This surface's values haven't been checked against measurements. On elemental metals, r²SCAN+rVV10 overbound 14 measured adatoms by a mean 12% of their bonds (0.41 eV), and RPBE erred by 5%. Against nine measured enthalpies of reactions among main-group gases, the bare electronic energies were off by a mean 2% (0.16 eV) in r²SCAN+rVV10, 8% in RPBE, 5% in rev-vdW-DF2 and 2% in HSE06. Against four of tungsten's fluorides, which also lack spin–orbit coupling, r²SCAN+rVV10 overbound by a mean 7% (0.9 eV). Removal energies haven't been checked against measurements, and aren't etch rates. They can jump by several eV between coverages, with how well the hole heals. Of about 1,600 whose remaining atoms another calculation also reached, a fifth were over 10% lower with the rest in its lowest known form. RPBE's removal energies can be far below the others'. In one test each on Si, TiN and HfO₂, relaxing the slabs in RPBE at its own volume raised them by 1, 5 and 19% (up to 0.65 eV), which closed under a fifth of that difference. A second search, twice as hard and from another seed, ended over 0.05 eV a cell above or below the first in 3 of 78 plain overlayers, and in 33 of 76 rebuilt layers. Those 33 differed by a median 3% of the mean reaction energy (0.04 eV), and four by over 10%. On the same structures and one k-point, VASP differed from our DFT code by a mean 0.7% in both 173 reaction energies (0.01 eV) and 100 removal energies (0.03 eV).", "lowest_structure_in_r²SCAN+rVV10": "The added atoms lie on the surface, and break none of its back bonds.", "reaction_energies_eV (negative is downhill)": [{"reaction": "OH(surface) + HBr(g) → Br(surface) + H₂O(g)", "mean_from_the_starting_surface": {"r²SCAN+rVV10": 0.19, "RPBE": 0.36, "rev-vdW-DF2": 0.21, "HSE06": 0.27}, "methods_on_its_sign": "they agree", "mean_from_6_to_8_in_the_cell": {"r²SCAN+rVV10": 0.52, "RPBE": 1.08, "rev-vdW-DF2": 0.58, "HSE06": 0.77}}, {"reaction": "OH(surface) + 1/2 Br₂(g) → Br(surface) + 1/2 O₂(g) + 1/2 H₂(g)", "mean_from_the_starting_surface": {"r²SCAN+rVV10": 2.15, "RPBE": 2.25, "rev-vdW-DF2": 2.19, "HSE06": 2.34}, "methods_on_its_sign": "they agree"}], "taking_off_an_atom": {"about": "The energy to take one atom of the surface into the gas, alone or with ligands from within 5 Å. PET-MAD-S ranked up to 12 unlike atoms that have enough within that reach, mostly with only their own and the nearest others, and DFT relaxed what the easiest of those left behind. That had no further search, so each value is an upper bound on its reaction's energy in this cell. A lone atom was taken from a modified site. Bonds and moves are net changes, since a like atom can drop into the hole. Only these products were tried.", "from_this_surface": [{"leaves_as": "HfBr₄(g)", "its_unpaired_electrons_in_r²SCAN+rVV10": 0, "energy_eV": {"r²SCAN+rVV10": 2.76, "RPBE": -1.99, "rev-vdW-DF2": 1.9, "HSE06": 0.57}, "methods_on_the_sign": "they disagree, though the two with dispersion agree", "bonds_cut": {"Hf–O": 4, "Hf–Br": 6}, "net_bonds_gained_by_the_rest": {"Hf–O": 2}, "its_ligands": "It had 1 of its 4 ligands, and took 3 from other atoms.", "atoms_tried": 3, "largest_move_of_the_rest_Å": 1.84}]}, "the_modified_layer": {"about": "All in r²SCAN+rVV10, as means over each group. For the surface's own atoms, two numbers are the values before and after the modification. Bonds are judged by distance. A back bond joins two of the starting surface's atoms, other than H and terminal groups, and counts as broken once it's 25% longer or another atom has gone into it. ICOHP (more negative for a stronger covalent bond, and not a bond energy) and the bond order ICOBI come from our DFT code's own, still provisional projection, and compare only between bonds of the same elements. Bader's charges are left out where their basins are in doubt. Löwdin's depend on the projection, and show only trends.", "added_atoms": [{"atoms": "6 Br, bonded to 2 Hf", "height_over_those_Å": 2.01, "Bader_charge_e": -0.63, "Löwdin_charge_e": -0.24, "Br–Hf": {"length_Å": 2.776, "range_Å": [2.59, 2.91], "ICOHP_eV": -3.01, "ICOBI": 0.52}}, {"atoms": "2 Br, bonded to 1 Hf", "height_over_those_Å": 2.43, "Bader_charge_e": -0.58, "Löwdin_charge_e": -0.21, "Br–Hf": {"length_Å": 2.468, "ICOHP_eV": -5.74, "ICOBI": 1.09}}], "lowest_and_highest_added_atom_over_the_starting_top_Å": [-0.06, 0.55], "mean_distance_to_the_nearest_like_added_atom_Å": {"Br": 3.43}, "the_surface's_atoms": [{"atoms": "4 Hf, bonded to 1 Br of the added atoms", "rise_Å": -0.28, "Bader_charge_e": [2.7, 2.59], "change_of_Löwdin_charge_e": -0.17, "back_bonds_an_atom": {"before": 6.5, "kept": 4.5, "lost_in_the_exchange": 2.0}, "kept_back_bonds": {"to": "O", "length_Å": [2.154, 2.062], "ICOHP_eV": [-4.33, -5.32], "ICOBI": [0.518, 0.645]}}, {"atoms": "2 Hf, bonded to 2 Br of the added atoms", "rise_Å": -0.17, "Bader_charge_e": [2.72, 2.62], "change_of_Löwdin_charge_e": -0.17, "back_bonds_an_atom": {"before": 7.0, "kept": 5.0, "lost_in_the_exchange": 2.0}, "kept_back_bonds": {"to": "O", "length_Å": [2.183, 2.121], "ICOHP_eV": [-4.04, -4.65], "ICOBI": [0.482, 0.564]}}, {"atoms": "2 Hf, bonded to 3 Br of the added atoms", "rise_Å": -0.11, "Bader_charge_e": [2.69, 2.6], "change_of_Löwdin_charge_e": -0.18, "back_bonds_an_atom": {"before": 6.0, "kept": 4.0, "lost_in_the_exchange": 2.0}, "kept_back_bonds": {"to": "O", "length_Å": [2.117, 2.089], "ICOHP_eV": [-4.7, -5.05], "ICOBI": [0.562, 0.636]}}], "broken_back_bonds_in_the_cell": 0}, "levels_eV": {"about": "The edges are the highest filled and lowest empty levels on the mesh, from the vacuum over the top face. The whole slab's are often states of its untreated back, so the upper half's take only levels with a third or more of their weight above about the starting slab's middle, and can jump by 1 eV or more as a level crosses that share. They are a thin slab's, which may be surface states, and aren't the bulk's ionisation energy or electron affinity.", "edges": {"r²SCAN+rVV10": {"before": {"whole_slab": [-7.09, -2.26], "upper_half": [-7.09, -2.26]}, "after": {"whole_slab": [-7.13, -3.68], "upper_half": [-7.13, -3.68]}}, "HSE06": {"before": {"whole_slab": [-7.82, -1.85], "upper_half": [-7.85, -1.85]}, "after": {"whole_slab": [-7.6, -3.33], "upper_half": [-7.6, -3.33]}}}, "rise_of_the_vacuum_level_over_the_held_atoms'_potential": {"r²SCAN+rVV10": 1.25, "RPBE": 1.22, "rev-vdW-DF2": 1.13, "HSE06": 1.24}}, "other_structures": {"others_that_r²SCAN+rVV10_relaxed_to_within_0.01_to_0.2_eV_a_cell": 2, "some_with_other_sites_or_bonds (which needn't be the next lowest)": [{"r²SCAN+rVV10_energy_above_this_one_eV_a_cell": 0.02, "added_atoms": "6 Br bonded to 2 Hf; 2 Br bonded to 1 Hf. Broken bonds of the surface's own: 4. New ones: 4."}]}, "structure": {"about": "Relaxed in r²SCAN+rVV10, in Cartesian Å, and without its 80 deepest atoms.", "cell": [[10.179, 0.0, 0.0], [0.0, 10.368, 0.0], [0.0, 0.0, 31.0]], "added": ["Br 4.00 10.19 14.02", "Br 9.08 5.01 14.02", "Br 5.96 6.66 13.66", "Br 0.87 1.48 13.66", "Br 3.47 3.55 13.47", "Br 8.56 8.74 13.47", "Br 2.48 6.92 13.41", "Br 7.57 1.73 13.41"], "others": ["Hf 4.23 5.39 11.69", "Hf 9.32 0.21 11.68", "Hf 4.28 0.12 11.59", "Hf 9.37 5.31 11.59", "O 6.05 9.76 11.43", "O 0.96 4.57 11.43", "O 5.98 4.56 11.41", "O 0.89 9.74 11.41", "Hf 6.83 7.96 11.37", "Hf 1.74 2.77 11.37", "Hf 6.80 2.79 11.18", "Hf 1.71 7.97 11.18", "O 5.05 1.89 11.13", "O 10.14 7.07 11.13", "O 10.15 1.92 11.02", "O 5.06 7.10 11.02", "O 3.37 9.08 10.40", "O 8.45 3.90 10.40", "O 3.38 3.92 10.40", "O 8.47 9.11 10.40", "O 2.81 1.22 10.30", "O 7.90 6.41 10.30", "O 2.85 6.40 10.22", "O 7.94 1.22 10.22"]}, "second_search": {"method": "A random sample of series was searched again, twice as hard and from another seed, with the same DFT. The rest of this record is the first search's.", "lowest_structure_in_r²SCAN+rVV10": "The added atoms lie on the surface, and break none of its back bonds.", "mean_energy_of OH(surface) + HBr(g) → Br(surface) + H₂O(g), eV": {"r²SCAN+rVV10": 0.19, "RPBE": 0.36, "rev-vdW-DF2": 0.21}, "rise_of_the_vacuum_level_eV": {"r²SCAN+rVV10": 1.25, "RPBE": 1.22, "rev-vdW-DF2": 1.12}}, "run_times": ["r²SCAN+rVV10 relaxation of the starting surface in our DFT code, with other functionals' single points (120 atoms): 681 s on 16 vCPUs (AMD EPYC).", "r²SCAN+rVV10 relaxations of a gas in our DFT code, with other functionals' single points, 6 runs (2 to 5 atoms): 29 to 800 s each on 8 vCPUs (AMD EPYC).", "relaxations with the treatment undone, on the learned potential PET-MAD-S (1.6): 178 s on 16 vCPUs (AMD EPYC).", "HSE06 single points in our DFT code, from r²SCAN+rVV10's states (120 atoms): 62 s on one H200.", "basin hopping on the learned potentials PET-MAD-XS and PET-MAD-S (1.6), 4 runs (112 atoms): 1,622 to 4,584 s each on 16 vCPUs (AMD EPYC).", "random changes to structures, with no calculation, 2 runs: 8 to 9 s each on 4 vCPUs (AMD EPYC).", "relaxations with a learned potential, and not DFT, 4 runs (112 atoms): 1 to 35 s each on one shared H100.", "r²SCAN+rVV10 relaxations of a coverage's candidates in our DFT code, with other functionals' single points, 2 runs (112 atoms): 2,080 to 4,839 s each on 16 vCPUs (AMD EPYC, Intel Xeon).", "r²SCAN+rVV10 relaxations of the surfaces that products leave behind, in our DFT code, with other functionals' single points (107 atoms): 1,039 s on 16 vCPUs (Intel Xeon).", "HSE06 single points in our DFT code, from r²SCAN+rVV10's states (112 atoms): 3,512 s on 32 vCPUs (AMD EPYC 9755)."]}